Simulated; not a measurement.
{"formula": "Na3NdBi2S6", "space_group": "C2/m", "property": "band gap", "method": {"name": "HSE06, without phonons or spin–orbit coupling, but for the values that name the coupling", "program": "Our DFT code (and our DFT code for the ground state's spin–orbit coupling)", "known_error": "In our tests on 56 compounds of Tl, Pb or Bi, HSE06 without spin–orbit coupling missed the measured gap by 0.5 eV on average, and was usually too wide."}, "notes": ["HSE06's band edges were sought on its k-mesh, at points where the ground state's bands lie at or near their edges, and where its own levels pointed to a narrower gap. So a place that symmetry doesn't fix is usually taken from those bands, and is only rough.", "Real 4f levels can lie within the gap, and absorb light below it.", "In our tests on 16 gaps under 4 eV, HSE06 with the coupling was 0.2 eV narrower than measured on average, and it can be 1 eV narrower in an ionic crystal.", "Coordinates of k are in the reciprocal axes of the conventional cell.", "The remaining notes are on the crystal's structure and ground state.", "Nd is calculated as trivalent, with its 4f electrons held in the core, so their moment and levels are left out. Its PAW file is pslibrary's, regenerated with an added f projector that was set by agreement with VASP."], "structure": {"cell": {"a": 7.06, "b": 12.228, "c": 7.098, "beta": 109.32}, "sites": [["Na", "2a", 0, 0, 0], ["Na", "4g", 0, 0.3301, 0], ["Nd", "2d", 0, 0.5, 0.5], ["Bi", "4h", 0, 0.1664, 0.5], ["S", "4i", 0.2442, 0, 0.7383], ["S", "8j", 0.2464, 0.3324, 0.737]], "relaxed_in": "r²SCAN", "starting_structure": "a calculated one from the Alexandria database"}, "values": {"band_gap_eV": 2.89, "gap_type": "indirect", "valence_top_at": "zone-boundary point k = (0, 1, 0)", "conduction_bottom_at": "near k = (0.01, 0, 0.27)", "least_direct_gap_eV": 3.06, "least_direct_gap_at": "near k = (0.06, 0, 0.28)", "band_gap_with_spin_orbit_eV": 2.22, "least_direct_gap_with_spin_orbit_eV": 2.38}, "ground_state": {"method": "r²SCAN", "program": "Our DFT code, and our DFT code for spin–orbit coupling", "energy_above_hull_meV_per_atom": 0, "band_gap_eV": 2.57, "band_gap_with_spin_orbit_eV": 1.9, "magnetic_order_without_4f_moments": "none"}, "notes_on_the_results": {"notes": ["The gap with spin–orbit coupling is HSE06's, less the 0.67 eV that the coupling takes from the gap in r²SCAN on this structure. That is only an estimate. The least direct gap with it is estimated in the same way. HSE06 itself wasn't run with the coupling, which the build that ran it can't add with 4f electrons in the core.", "The remaining notes are on the crystal's structure and ground state.", "The earlier builds can't add it with PAW files that hold 4f electrons in the core. The two runs' gaps are 1.90 eV with the coupling and 2.58 eV without it, and the gap that is given adds that change to the ground state's own."]}, "run_times": {"this_property": ["Our DFT code, HSE06 single point with band energies (12 atoms, 36 k-points, bands at 8 k-points): 2.1 min on 16 vCPUs (Intel Xeon)."]}}